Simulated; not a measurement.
{"formula": "K2MoO2S2", "space_group": "C2/c", "property": "Seebeck coefficient against doping and temperature", "of": {"carriers": "electrons"}, "method": {"name": "Boltzmann equation at a constant relaxation time, on r²SCAN's bands with spin–orbit coupling and without rVV10", "program": "The DFT code and BoltzTraP2 26.3.1", "known_error": "In our only tests with gaps over 1 eV in r²SCAN, on three oxides and TiCoSb, whose gaps reach 2.2 eV, it fell short of all 14 measured coefficients, typically by a third. Our checks add no k-points between the lines that a note describes, so a value can occasionally be off by several times what they show, above all where many bands cross near an edge, as in a supercell."}, "notes": ["Each mass is that of one parabolic band with as many electrons and the same conductivity or Seebeck coefficient.", "While one sign of carrier conducts, the coefficient depends on how the relaxation time changes with energy, and not on its length. The second set of values has scattering in proportion to the density of states, which in doped crystals missed measurements by more, nearly always falling short, and sometimes had the wrong sign.", "The highest power factor is sought among the dopings of 10¹⁷ to 10²¹ per cm³ that give the coefficient the carriers' own sign, and leave the Fermi level within 0.5 eV of the gap.", "Doping only moves the Fermi level in the static crystal's bands, which is crude at 10²¹ per cm³. Phonon drag and polarons are left out, and whether the crystal can be so doped or so heated isn't calculated.", "The remaining notes are on the crystal's structure and ground state.", "The gap in r²SCAN+rVV10 is typically 20 to 30% too narrow, by our tests."], "caution": "Some of these results are doubtful; see the notes after them.", "structure": {"cell": {"a": 10.937, "b": 7.058, "c": 9.467, "beta": 120.68}, "sites": [["K", "8f", 0.2066, 0.0541, 0.3345], ["Mo", "4e", 0, 0.5731, 0.25], ["O", "8f", 0.1537, 0.4344, 0.3295], ["S", "8f", 0.0168, 0.24, 0.9475]], "relaxed_in": "r²SCAN+rVV10", "starting_structure": "a calculated one from the Materials Project"}, "values": {"net_doping_per_cm3": [1e+18, 1e+19, 1e+20, 1e+21], "seebeck_coefficient_microvolt_per_K": {"300 K": [-628, -430, -232, -55], "600 K": [-686, -487, -289, -95], "900 K": [-718, -519, -321, -123]}, "seebeck_coefficient_with_scattering_by_density_of_states_microvolt_per_K": {"300 K": [-614, -416, -219, -34], "600 K": [-664, -466, -266, -64], "900 K": [-692, -493, -294, -91]}, "seebeck_coefficient_by_axis_microvolt_per_K": {"best conducting": {"300 K": [-628, -430, -232, -55], "600 K": [-686, -488, -290, -96], "900 K": [-718, -520, -322, -124]}, "second": {"300 K": [-628, -430, -232, -54], "600 K": [-684, -486, -287, -92], "900 K": [-714, -516, -317, -118]}, "third": {"300 K": [-607, -409, -217, -92], "600 K": [-747, -550, -357, -210], "900 K": [-824, -626, -430, -242]}}, "conductivity_over_relaxation_time_1e18_per_ohm_m_s": {"300 K": [0.02, 0.2, 1.9, 16], "600 K": [0.017, 0.17, 1.6, 13], "900 K": [0.013, 0.13, 1.3, 10]}, "conductivity_over_relaxation_time_by_axis_1e18_per_ohm_m_s": {"best conducting": {"300 K": [0.037, 0.37, 3.7, 30], "600 K": [0.031, 0.31, 3.1, 25], "900 K": [0.024, 0.24, 2.4, 20]}, "second": {"300 K": [0.022, 0.22, 2.1, 17], "600 K": [0.018, 0.18, 1.8, 14], "900 K": [0.014, 0.14, 1.4, 11]}, "third": {"300 K": [0.00031, 0.003, 0.028, 0.23], "600 K": [0.00028, 0.0028, 0.028, 0.31], "900 K": [0.00034, 0.0034, 0.034, 0.38]}}, "fermi_level_above_the_conduction_band_bottom_eV": {"300 K": [-0.13, -0.07, -0.01, 0.11], "600 K": [-0.31, -0.19, -0.07, 0.09], "900 K": [-0.52, -0.34, -0.15, 0.06]}, "conductivity_mass_in_electron_masses": {"300 K": [1.4, 1.4, 1.4, 1.8], "600 K": [1.7, 1.7, 1.7, 2.1], "900 K": [2.2, 2.2, 2.2, 2.7]}, "seebeck_mass_in_electron_masses": {"300 K": [2.8, 2.8, 2.7, 1.9], "600 K": [2.2, 2.2, 2.2, 1.7], "900 K": [1.9, 1.9, 1.9, 1.6]}, "highest_power_factor_over_relaxation_time_1e10_W_per_m_K2_s": {"300 K": 11, "600 K": 18, "900 K": 19}, "doping_at_that_power_factor_per_cm3": {"300 K": 2e+20, "600 K": 3e+20, "900 K": 4e+20}, "seebeck_coefficient_at_that_power_factor_microvolt_per_K": {"300 K": -174, "600 K": -184, "900 K": -192}, "gap_of_these_bands_eV": 2.2}, "ground_state": {"method": "r²SCAN+rVV10", "program": "dft", "energy_above_hull_meV_per_atom": 0, "magnetic_order": "none"}, "notes_on_the_results": {"notes": ["The bands have a gap of 2.20 eV, against a gap of 2.20 eV without spin–orbit coupling.", "Within 0.3 eV of their bottom, the conduction bands have minima at the zone-boundary point k = (0.5, 0.5, 0) (one valley). Here k is in the reciprocal axes of the conventional cell. Valleys with a barrier of under 15 meV between them count as one. Where two bands cross, the interpolation can make the crossing look like a valley.", "The sums count the calculated bands' states within 1.2 eV of the band edges, with BoltzTraP2's limit on the Fermi function's argument (fd._FD_XMAX) set to 60. For the second set, our script finds the mean squared velocity at each energy in bins of 0.005 meV, on up to eight randomly shifted k-meshes.", "BoltzTraP2 interpolated the bands from 2,504 k-points that symmetry leaves distinct, and misses further points near the edges by about 1 meV. The crystal's lattice planes lie up to 8.1 Å apart, so each k-point near a band edge was put on a line of 16 across the zone, at right angles to those planes. As a check, the sums were repeated with lines of half as many, and with a Fourier series that is smoother from one line to the next, each time with other random shifts. That changes the given tables of Seebeck coefficients and conductivities by 1% or less, with a coefficient's size taken as at least 86 μV/K and at most 500.", "The values without an axis are for grains of all orientations side by side. In so low a symmetry the axes are the conductivity's principal ones, which are found anew at each doping and temperature. It can conduct under 5% as well along the third as it does at best, so the coefficient there is of little use."]}, "run_times": {"this_property": ["r²SCAN single point (14 atoms, 45 k-points): 10 s on 4 vCPUs (AMD EPYC).", "r²SCAN single point (14 atoms, 144 k-points): 8 s on 16 vCPUs (AMD EPYC).", "r²SCAN single point with band energies, 2 runs (14 atoms, 45 k-points): 8 s (bands at 97 k-points) and 10 s (bands at 85 k-points) on 16 vCPUs (AMD EPYC).", "r²SCAN single point with band energies (14 atoms, 45 k-points, bands at 19 k-points): 15 s on 4 vCPUs (AMD EPYC).", "r²SCAN+SOC single point with band energies, 2 runs (14 atoms, 45 k-points): 17 s (bands at 44 k-points) and 75 s (bands at 269 k-points) on 16 vCPUs.", "r²SCAN+SOC single point with band energies, 9 runs (14 atoms, 45 k-points): from 56 s to 2.2 min (both of those: bands at 248 k-points) on 16 vCPUs (Intel Xeon), summing to 12 min.", "BoltzTraP2, band interpolation and Boltzmann transport, 3 runs (14 atoms, 10 bands): from 19 s (1,256 irreducible k-points) to 44 s (2,504 irreducible k-points) on 4 vCPUs (Intel Xeon), summing to 92 s.", "BoltzTraP2, band interpolation and search for valleys (14 atoms, 10 bands, 273 irreducible k-points): 3 s on 4 vCPUs (AMD EPYC).", "Together these used 3.9 vCPU-hours."]}}